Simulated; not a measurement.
{"formula": "Ca2Co12Si7", "space_group": "P-6", "property": "relaxed structure and formation energy", "method": {"name": "r²SCAN", "program": "dft", "known_error": "On magnetic metals in our tests, it missed measured formation enthalpies by 0.08 eV per atom and volumes by 2% on average. Its competing phases and elements may have used any of our builds. Put on one zero, their energies agreed within 0.13 meV per atom in nine of ten, but about one magnetic run in fifty ended in another state."}, "notes": ["A learned potential took the relaxation's first steps, and DFT finished it. No distortion of lower symmetry was looked for, except any that an order of spins or orbitals brings, so the crystal may be unstable against one.", "The hull is built from a list of measured and predicted phases of these elements, in the same method. Most of those were relaxed by a learned potential and then loosely by DFT, which in a few left the potential's cell as it was.", "In our tests the cohesive energies of 22 transition metals missed by 0.4 eV per atom on average, and a compound carries its elements' errors in proportion.", "The states at the Fermi level are averaged over about 0.1 eV.", "A label such as Ca1 counts that element's sites, in the structure's order.", "The formation energy is relative to fcc Ca, ferromagnetic fcc Co (lower in r²SCAN than its usual form) and diamond Si.", "Our list of phases has no other structure of this formula, so none was compared.", "r²SCAN puts the magnetic metals Cr, Fe and Co too low in energy beside many of their compounds, so one that has been made can seem unstable, most of all where that element is among its competing phases. In our tests, the formation energies of CoSb, Co₂P, Zr₂Co, HfCo₂, FeGe, FeSi and Cr₃Si lay about 0.1 to 0.2 eV per atom above measured ones, but those of Pt's alloys with Cr or Fe (CrPt₃, FePt, FePt₃ and Fe₃Pt) lay about as far below.", "r²SCAN can give a metal moments that are too large, or that the real one lacks, and can choose the wrong order."], "caution": "Some of these results are doubtful; see the notes after them.", "values": {"formation_energy_eV_per_atom": -0.35, "energy_above_hull_meV_per_atom": 48, "cohesive_energy_eV_per_atom": 4.81, "band_gap_eV": 0.0, "states_at_fermi_level_per_eV_per_atom": 0.39, "unenhanced_sommerfeld_coefficient_mJ_per_K2_per_mol_of_atoms": 0.91, "density_g_per_cm3": 6.28, "volume_Å3_per_atom": 12.4, "magnetic_order": "antiferromagnetic", "kind_of_order_is_decided_in_this_method": true, "net_moment_μB_per_formula_unit": 0.0, "dimensions_of_bonding": 3, "is_polar": false, "nearest_neighbours_Å": {"Co–Si": 2.17, "Ca–Si": 2.93}, "neighbours": {"Ca1": "6 Si at 2.93 Å and 12 Co (6 at 3.02, 3 at 3.06 and 3 at 3.14 Å)", "Ca2": "6 Si at 2.93 Å and 9 Co (6 at 2.98 and 3 at 3.11 Å)", "Co1": "4 Si (2 at 2.29, 1 at 2.30 and 1 at 2.33 Å), 3 Co (1 at 2.44 and 2 at 2.62 Å) and 3 Ca (2 at 2.98 and 1 at 3.14 Å) [2 more Co at 2.93 Å]", "Co2": "4 Si (1 at 2.17, 1 at 2.20 and 2 at 2.26 Å), 7 Co at 2.44 to 2.69 Å and 1 Ca at 3.06 Å", "Co3": "4 Si (2 at 2.29, 1 at 2.32 and 1 at 2.37 Å), 5 Co (1 at 2.59, 2 at 2.61 and 2 at 2.62 Å) and 3 Ca (2 at 3.02 and 1 at 3.11 Å)", "Co4": "5 Si (1 at 2.32, 2 at 2.46 and 2 at 2.49 Å) and 7 Co at 2.59 to 2.83 Å", "Si1": "9 Co (3 at 2.17 and 6 at 2.46 Å) [tricapped trigonal prism]", "Si2": "7 Co at 2.20 to 2.49 Å and 2 Ca at 2.93 Å", "Si3": "7 Co at 2.26 to 2.37 Å and 2 Ca at 2.93 Å"}, "shortest_distances_of_other_pairs_Å": {"Si–Si": 3.19, "Ca–Ca": 3.67}, "lowest_mixture_of_other_formulas": [{"formula": "Co3Si", "space_group": "Fm-3m", "share_of_atoms": 0.476, "formation_energy_eV_per_atom": -0.24, "structure_is_by_analogy": true}, {"formula": "CaCo2Si2", "space_group": "I4/mmm", "share_of_atoms": 0.476, "formation_energy_eV_per_atom": -0.547, "structure_is_from": "the Materials Project"}, {"formula": "CoSi", "space_group": "P2_13", "share_of_atoms": 0.048, "formation_energy_eV_per_atom": -0.479, "structure_is_from": "the Materials Project"}], "energy_above_that_mixture_meV_per_atom": 48}, "structure": {"cell": {"a": 9.054, "c": 3.668}, "sites": [["Ca", "1a", 0, 0, 0], ["Ca", "1d", "1/3", "2/3", 0.5], ["Co", "3j", 0.1018, 0.3862, 0], ["Co", "3j", 0.3906, 0.2041, 0], ["Co", "3k", 0.047, 0.7617, 0.5], ["Co", "3k", 0.5572, 0.1252, 0.5], ["Si", "1e", "2/3", "1/3", 0], ["Si", "3j", 0.0606, 0.6172, 0], ["Si", "3k", 0.2698, 0.0413, 0.5]], "relaxed_in": "r²SCAN", "before_relaxation": {"source": "a calculated one from the Alexandria database", "space_group": "P-6", "cell": {"a": 9.122, "c": 3.667}, "sites": [["Ca", "1a", 0, 0, 0], ["Ca", "1d", "1/3", "2/3", 0.5], ["Co", "3j", 0.1026, 0.3864, 0], ["Co", "3j", 0.3898, 0.2059, 0], ["Co", "3k", 0.0467, 0.7626, 0.5], ["Co", "3k", 0.554, 0.1223, 0.5], ["Si", "1e", "2/3", "1/3", 0], ["Si", "3j", 0.0624, 0.6164, 0], ["Si", "3k", 0.2692, 0.0407, 0.5]]}}, "notes_on_the_results": {"notes": ["The relaxed crystal is itself among the listed phases, one from Alexandria.", "In its magnetic order, a distortion shifts atoms by up to 0.01 Å, which is averaged out in the structure that is given."]}, "run_times": {"relaxation_and_ground_state": ["The learned potential PET-OMat, first guess at the structure, which DFT may not use (21 atoms): 10 s on 4 vCPUs (AMD EPYC).", "r²SCAN single point (21 atoms, 63 k-points, spin-polarised): 36 s on 4 vCPUs (Intel Xeon 6975P-C).", "r²SCAN single point (21 atoms, 504 k-points, spin-polarised): 5 s on one H100 GPU.", "r²SCAN relaxation (21 atoms, 160 k-points, spin-polarised, 5 steps): 38 s on 16 vCPUs (AMD EPYC).", "r²SCAN single point, 84 runs: from 18 s (21 atoms, 275 k-points, light settings) to 10 min (42 atoms, 198 k-points, spin-polarised, light settings) on 16 vCPUs, summing to 2.4 h.", "r²SCAN relaxation (42 atoms, 84 k-points, spin-polarised, 4 steps): 4.0 min on 16 vCPUs (Intel Xeon).", "r²SCAN single point with band energies (42 atoms, 252 k-points, bands at 148 k-points, spin-polarised): 8.2 min on 16 vCPUs (Intel Xeon).", "Together these used 42 vCPU-hours and 5 s of an H100."]}}